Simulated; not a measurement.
{"property": "core-level binding energies and their shifts (XPS)", "surface": "bare AlN(10-10)", "species": "CCTBA (dicobalt hexacarbonyl tert-butylacetylene), after a reaction on the surface. 2 of its C are each bonded to 1 N of the surface; 4 of its O are each bonded to 1 Al of the surface; 1 of its Co is bonded to 1 Al of the surface. It has rearranged. Within the adsorbate 1 C–C and 1 Co–C bonds formed.", "structure_from": "r²SCAN+rVV10 in our DFT code relaxed it, after a search with a learned potential. That search was for the whole adsorbate and met this product on the way, so other products may lie lower, and the barrier to it wasn't calculated. In that functional it lies at -6.29 eV from the clean slab and the free adsorbate.", "slab": "The slab was cut from the bulk crystal, with 4 bilayers and a bare, relaxed back. The lowest 2 are held. Its pattern was then repeated in a wider cell. Here its cell has 88 Al, 88 N, 12 C, 2 Co, 6 O and 10 H in all, on 1.70 nm², which makes 0.59 of the added species per nm².", "definition": "A binding energy is the energy that takes one electron out of that atom's core shell, with the other electrons relaxed and the nuclei held, as in the main line of an X-ray photoelectron spectrum (XPS). It counts from the clean face's vacuum level, with the substrate's own lines held where they are on the clean face, as spectra are aligned in practice. A measured spectrum counts from the sample's Fermi level, and so lies several eV lower, so it's the distances between the lines here, the substrate's included, that compare with one. A shift is this line less the other, so that a positive one is a higher binding energy. Its initial-state part is the change in the depth of the shell's Kohn–Sham level without a hole, and its final-state part is the rest, which is negative where the hole is better screened. Satellites, multiplets and vibrations are left out.", "method": "Plane-wave PAW DFT in VASP 6.6.1, in r²SCAN, HSE06 and PBEsol, all on that one structure, with a cutoff of 450 eV, real-space projectors, Gaussian smearing of 0.05 eV, the Γ point, and the Coulomb kernel cut off across the vacuum. The PAW files are Al_GW, N_GW, C, Co, O and H. Each energy is the difference of two self-consistent total energies, with and without the hole (ΔSCF). The hole is spherical and has no spin, and the rest of the core is frozen. The runs have no spin. The electron leaves the slab. Our own classical correction turns the thin slab, with a hole in every cell, into a thick solid with one hole. It treats the hole as a charge in a layered dielectric (after Komsa and Pasquarello, Phys. Rev. Lett. 110, 095505, 2013), whose permittivity is the slab's own answer to a field in r²SCAN. With a hole the bands' fillings are held, with few or no empty bands, so VASP's warnings of too few bands and of their order are expected. The energy is minimised until a step gains under 3 meV, or for at most 16 steps (twice, if those still gain over 30), in PBEsol from the ground state's orbitals, and then in each other functional from the last one's. That aims at the state which grows out of the ground state, though where the hole pulls an empty level down, electrons can drift into it. Charges are Bader's, from critic2, and count the hole's own. They're only a rough guide to a shift, since a hole makes its atom's basin swell, and the border between two atoms of one element moves easily. So a species' gain of Bader electrons overstates what the hole draws from the slab, most of all where its atom is bonded to the surface. A bond here is a distance within about 0.4 Å of the sum of two covalent radii.", "scale": "The calculation gives only differences, so each functional is made to match one measured line of each element, which no shift depends on: Co 2p3/2 at 778.06 eV from the Fermi level in CoTe₂ (as given by Shelke et al., 2025), with HSE06 made to match r²SCAN on CoCp(CO)2 gas instead; O 1s at 539.9 eV in H2O gas (as given by Ozaki et al., 2016); C 1s at 290.84 eV in CH4 gas (as given by Wang and Chong, 2025); Al 2p3/2 at 72.7 eV from the Fermi level in aluminium (as given by Preobrajenski et al., 2021), with HSE06 made to match r²SCAN on AlCl3 gas instead; N 1s at 405.52 eV in NH3 gas (as given by Jana and Herbert, 2023). ", "known_errors": "Our lab check was on OH, water and small molecules on oxides, half of them on TiO₂. r²SCAN missed 14 measured shifts between two lines of one element in one sample by 0.30 eV on average, or 11% of their mean size (HSE06 by 0.31 eV and PBEsol by 0.29 eV), and by 1.1 at most, and had the right sign in 14 of the 14 of 0.2 eV or more. It missed 4 distances between lines of unlike elements by 0.34 eV on average, or 0.16% (HSE06 by 0.26 eV and PBEsol by 0.53 eV), and by 0.5 at most. That met our own marks. It had no case like this one, with such a species on this sort of substrate, so these values' errors may be larger. A transition metal's own line in a compound is less sure: r²SCAN missed 6 measured shifts of Ti, Cr, Fe and Co between gases by 0.45 eV on average, or 18% (HSE06 by 0.30 eV). The scale of Co and Al is set in a metallic crystal, and carries over to other materials less well. On such scales r²SCAN's binding energies of gases were off from measurements by -0.1 to +0.1 eV for Sn, -1.2 to -0.3 eV for Ti, -1.1 to -0.3 eV for Cr, +0.3 to +0.4 eV for Fe and +0.2 to +0.9 eV for Co (at most 0.3%), and no other element was tested. A distance between such a line and another element's has that error too, and shifts between like compounds should be surer. On the molecules by which we chose the PAW files, r²SCAN's shifts differed on average from those of all-electron PySCF, whose whole core relaxes, by 0.04 eV for Co (5%; 2 molecules; 0.17 eV in the final-state part alone), 0.03 eV for O (2%; 8 molecules; 0.05 eV in the final-state part alone), 0.05 eV for C (1%; 10 molecules; 0.03 eV in the final-state part alone), 0.15 eV for Al (6%; 6 molecules; 0.09 eV in the final-state part alone) and 0.04 eV for N (1%; 8 molecules; 0.02 eV in the final-state part alone). In tests on a few insulators and semiconductors, a line moved by 0.03 eV on average and 0.16 at most with the holes twice as far apart, at the same coverage (21 holes, in PBEsol); by 0.03 eV on average and 0.10 at most with a thicker slab (9 holes, in PBEsol); by 0.01 eV on average and 0.08 at most with a finer k-mesh (15 holes, in PBEsol); by 0.03 eV on average and 0.13 at most with a cutoff of 600 eV and exact projectors (9 holes, in r²SCAN). Between our thin slabs of one compound, the distance of the substrate's own lines from each other varies by up to about 0.4 eV (0.7 in SrTiO₃). No shift of a surface species from a free molecule was checked against measurements, and such a one also has the error of the face's vacuum level. The lines are for this coverage, and include the field of the species in the other cells. In three PBEsol tests outside metals, a quarter of the coverage moved a line by 0.14 to 0.37 eV, or 14 to 27% of the species' change to the vacuum level. A line also depends on its structure: bonds 0.02 Å shorter moved one molecule's Hf 4f by 0.22 eV.", "not_calculated": "The lines of 3 further sorts of atom in or beside the species.", "substrate": {"about": "Its own lines are of a hole on one atom near the clean slab's middle, which is only 4 Å under its outermost atoms, moved by their initial-state shifts to the mean of that element's atoms there.", "binding_energy_eV": {"Al 2p3/2": {"r²SCAN": 77.53, "HSE06": 77.4, "PBEsol": 77.48}, "N 1s": {"r²SCAN": 401.11, "HSE06": 401.12, "PBEsol": 401.35}}, "electronic_permittivity_in_the_slab's_middle_in_r²SCAN": 4.3, "change_of_the_vacuum_level_from_the_clean_face's_in_r²SCAN_eV": -0.47}, "lines": [{"line": "Co 2p3/2", "atom": "Co1", "which_is": "Co in C12H10Co2O6, bonded to 5 C, and to Al of the surface", "atoms_like_it_with_itself": 1, "bond_lengths_ang": {"C": [1.7, 1.78, 1.93, 1.93, 2.09], "surface Al": [2.44]}, "height_over_the_clean_face's_outermost_heavy_atom_ang": 2.5, "doubt": "Its energy was slow to settle, probably as electrons drifted into a level that the hole pulls down. So every functional's value may include some or all of that transfer, and a measured line may be split, or lie higher. ", "binding_energy_eV": {"r²SCAN": 785.84, "HSE06": 785.84, "PBEsol": 785.74}, "shifts": [{"from": "free CCTBA's Co bonded to 5 C and Co", "eV": {"r²SCAN": -1.03, "HSE06": -0.82, "PBEsol": -1.12}, "initial-state_part_in_r²SCAN_eV": 0.06, "final-state_part_in_r²SCAN_eV": -1.09}], "in_r²SCAN": {"bader_charge_without_and_with_the_hole_e": [0.22, 0.16], "species'_gain_of_bader_electrons_with_the_hole": 0.29, "correction_for_the_hole's_images_already_included_eV": 2.32}}, {"line": "O 1s", "atom": "O2", "which_is": "O in C12H10Co2O6, bonded to C, and to Al of the surface", "atoms_like_it_with_itself": 3, "bond_lengths_ang": {"C": [1.28], "surface Al": [1.88]}, "height_over_the_clean_face's_outermost_heavy_atom_ang": 1.4, "binding_energy_eV": {"r²SCAN": 536.99, "HSE06": 537.01, "PBEsol": 537.05}, "shifts": [{"from": "free CCTBA's O bonded to C", "eV": {"r²SCAN": -2.53, "HSE06": -2.5, "PBEsol": -2.49}, "initial-state_part_in_r²SCAN_eV": -1.39, "final-state_part_in_r²SCAN_eV": -1.14}], "in_r²SCAN": {"bader_charge_without_and_with_the_hole_e": [-1.34, -0.8], "species'_gain_of_bader_electrons_with_the_hole": 0.34, "range_of_the_like_atoms'_initial-state_shifts_from_this_one_eV": [-0.01, 0.2], "correction_for_the_hole's_images_already_included_eV": 2.24}}, {"line": "O 1s", "atom": "O3", "which_is": "O in C12H10Co2O6, bonded to C, and to Al of the surface", "atoms_like_it_with_itself": 1, "bond_lengths_ang": {"C": [1.19], "surface Al": [2.02]}, "height_over_the_clean_face's_outermost_heavy_atom_ang": 1.9, "doubt": "Its energy was slow to settle, probably as electrons drifted into a level that the hole pulls down. So every functional's value may include some or all of that transfer, and a measured line may be split, or lie higher. ", "binding_energy_eV": {"r²SCAN": 538.73, "HSE06": 538.77, "PBEsol": 538.72}, "shifts": [{"from": "free CCTBA's O bonded to C", "eV": {"r²SCAN": -0.79, "HSE06": -0.74, "PBEsol": -0.82}, "initial-state_part_in_r²SCAN_eV": 0.58, "final-state_part_in_r²SCAN_eV": -1.37}], "in_r²SCAN": {"bader_charge_without_and_with_the_hole_e": [-1.3, -0.8], "species'_gain_of_bader_electrons_with_the_hole": 0.23, "correction_for_the_hole's_images_already_included_eV": 2.31}}, {"line": "C 1s", "atom": "C4", "which_is": "C in C12H10Co2O6, bonded to O and Co, and to N of the surface", "atoms_like_it_with_itself": 2, "bond_lengths_ang": {"O": [1.28], "Co": [1.98], "surface N": [1.39]}, "height_over_the_clean_face's_outermost_heavy_atom_ang": 1.3, "doubt": "Its energy was slow to settle, probably as electrons drifted into a level that the hole pulls down. So every functional's value may include some or all of that transfer, and a measured line may be split, or lie higher. ", "binding_energy_eV": {"r²SCAN": 291.99, "HSE06": 292.42, "PBEsol": 292.05}, "shifts": [{"from": "free CCTBA's C bonded to O and Co (the mean of 6 such atoms, at 293.23 eV in r²SCAN, which lie from 293.15 to 293.38)", "eV": {"r²SCAN": -1.24, "HSE06": -1.17, "PBEsol": -1.2}, "initial-state_part_in_r²SCAN_eV": 0.58, "final-state_part_in_r²SCAN_eV": -1.82}], "in_r²SCAN": {"bader_charge_without_and_with_the_hole_e": [1.12, 0.16], "species'_gain_of_bader_electrons_with_the_hole": 0.98, "range_of_the_like_atoms'_initial-state_shifts_from_this_one_eV": [0.0, 0.34], "correction_for_the_hole's_images_already_included_eV": 2.23}}, {"line": "Co 2p3/2", "atom": "Co5", "which_is": "Co in C12H10Co2O6, bonded to 6 C", "atoms_like_it_with_itself": 1, "bond_lengths_ang": {"C": [1.77, 1.85, 1.92, 1.94, 1.98, 2.14]}, "height_over_the_clean_face's_outermost_heavy_atom_ang": 2.6, "doubt": "Its energy was slow to settle, probably as electrons drifted into a level that the hole pulls down. So every functional's value may include some or all of that transfer, and a measured line may be split, or lie higher. ", "binding_energy_eV": {"r²SCAN": 785.89, "HSE06": 786.16, "PBEsol": 785.72}, "shifts": [{"from": "free CCTBA's Co bonded to 5 C and Co", "eV": {"r²SCAN": -0.98, "HSE06": -0.5, "PBEsol": -1.14}, "initial-state_part_in_r²SCAN_eV": 0.09, "final-state_part_in_r²SCAN_eV": -1.07}], "in_r²SCAN": {"bader_charge_without_and_with_the_hole_e": [0.67, 0.48], "species'_gain_of_bader_electrons_with_the_hole": 0.41, "correction_for_the_hole's_images_already_included_eV": 2.3}}, {"line": "O 1s", "atom": "O6", "which_is": "O in C12H10Co2O6, bonded to C", "atoms_like_it_with_itself": 1, "bond_lengths_ang": {"C": [1.14]}, "height_over_the_clean_face's_outermost_heavy_atom_ang": 2.8, "doubt": "Its energy was slow to settle, probably as electrons drifted into a level that the hole pulls down. So every functional's value may include some or all of that transfer, and a measured line may be split, or lie higher. ", "binding_energy_eV": {"r²SCAN": 538.25, "HSE06": 538.42, "PBEsol": 538.21}, "shifts": [{"from": "free CCTBA's O bonded to C", "eV": {"r²SCAN": -1.27, "HSE06": -1.09, "PBEsol": -1.33}, "initial-state_part_in_r²SCAN_eV": -0.02, "final-state_part_in_r²SCAN_eV": -1.25}], "in_r²SCAN": {"bader_charge_without_and_with_the_hole_e": [-1.15, -0.71], "species'_gain_of_bader_electrons_with_the_hole": 0.32, "correction_for_the_hole's_images_already_included_eV": 2.32}}, {"line": "O 1s", "atom": "O7", "which_is": "O in C12H10Co2O6, bonded to C", "atoms_like_it_with_itself": 1, "bond_lengths_ang": {"C": [1.14]}, "height_over_the_clean_face's_outermost_heavy_atom_ang": 4.1, "doubt": "Its energy was slow to settle, probably as electrons drifted into a level that the hole pulls down. So every functional's value may include some or all of that transfer, and a measured line may be split, or lie higher. ", "binding_energy_eV": {"r²SCAN": 538.9, "HSE06": 539.2, "PBEsol": 538.8}, "shifts": [{"from": "free CCTBA's O bonded to C", "eV": {"r²SCAN": -0.62, "HSE06": -0.31, "PBEsol": -0.75}, "initial-state_part_in_r²SCAN_eV": 0.38, "final-state_part_in_r²SCAN_eV": -1.0}], "in_r²SCAN": {"bader_charge_without_and_with_the_hole_e": [-1.14, -0.69], "species'_gain_of_bader_electrons_with_the_hole": 0.31, "correction_for_the_hole's_images_already_included_eV": 2.42}}, {"line": "C 1s", "atom": "C8", "which_is": "C in C12H10Co2O6, bonded to O and Co", "atoms_like_it_with_itself": 3, "bond_lengths_ang": {"O": [1.14], "Co": [1.78]}, "height_over_the_clean_face's_outermost_heavy_atom_ang": 2.4, "doubt": "Its energy was slow to settle, probably as electrons drifted into a level that the hole pulls down. So every functional's value may include some or all of that transfer, and a measured line may be split, or lie higher. ", "binding_energy_eV": {"r²SCAN": 292.24, "HSE06": 292.84, "PBEsol": 292.22}, "shifts": [{"from": "free CCTBA's C bonded to O and Co (the mean of 6 such atoms, at 293.23 eV in r²SCAN, which lie from 293.15 to 293.38)", "eV": {"r²SCAN": -0.99, "HSE06": -0.75, "PBEsol": -1.02}, "initial-state_part_in_r²SCAN_eV": 0.3, "final-state_part_in_r²SCAN_eV": -1.29}], "in_r²SCAN": {"bader_charge_without_and_with_the_hole_e": [1.05, 0.46], "species'_gain_of_bader_electrons_with_the_hole": 0.36, "range_of_the_like_atoms'_initial-state_shifts_from_this_one_eV": [-0.01, 0.3], "correction_for_the_hole's_images_already_included_eV": 2.31}}, {"line": "C 1s", "atom": "C9", "which_is": "C in C12H10Co2O6, bonded to O, C and 2 Co", "atoms_like_it_with_itself": 1, "bond_lengths_ang": {"O": [1.29], "C": [1.46], "Co": [1.93, 1.94]}, "height_over_the_clean_face's_outermost_heavy_atom_ang": 2.4, "doubt": "Its energy was slow to settle, probably as electrons drifted into a level that the hole pulls down. So every functional's value may include some or all of that transfer, and a measured line may be split, or lie higher. ", "binding_energy_eV": {"r²SCAN": 291.11, "HSE06": 291.17, "PBEsol": 291.23}, "shifts": [{"from": "free CCTBA's C bonded to O and Co (the mean of 6 such atoms, at 293.23 eV in r²SCAN, which lie from 293.15 to 293.38)", "eV": {"r²SCAN": -2.12, "HSE06": -2.42, "PBEsol": -2.01}, "initial-state_part_in_r²SCAN_eV": -0.12, "final-state_part_in_r²SCAN_eV": -2.0}], "in_r²SCAN": {"bader_charge_without_and_with_the_hole_e": [0.43, -0.44], "species'_gain_of_bader_electrons_with_the_hole": 0.33, "correction_for_the_hole's_images_already_included_eV": 2.32}}, {"line": "C 1s", "atom": "C10", "which_is": "C in C12H10Co2O6, bonded to H, 2 C and 2 Co", "atoms_like_it_with_itself": 1, "bond_lengths_ang": {"H": [1.09], "C": [1.43, 1.46], "Co": [2.09, 2.14]}, "height_over_the_clean_face's_outermost_heavy_atom_ang": 3.8, "doubt": "Its energy was slow to settle, probably as electrons drifted into a level that the hole pulls down. So every functional's value may include some or all of that transfer, and a measured line may be split, or lie higher. ", "binding_energy_eV": {"r²SCAN": 290.31, "HSE06": 290.38, "PBEsol": 290.4}, "shifts": [{"from": "free CCTBA's C bonded to H, C and 2 Co", "eV": {"r²SCAN": 0.12, "HSE06": 0.26, "PBEsol": 0.02}, "initial-state_part_in_r²SCAN_eV": 0.92, "final-state_part_in_r²SCAN_eV": -0.8}], "in_r²SCAN": {"bader_charge_without_and_with_the_hole_e": [-0.24, -1.18], "species'_gain_of_bader_electrons_with_the_hole": 0.3, "correction_for_the_hole's_images_already_included_eV": 2.4}}, {"line": "Al 2p3/2", "atom": "Al11", "which_is": "surface Al bonded to 3 N, and to O of the species", "atoms_like_it_with_itself": 2, "bond_lengths_ang": {"N": [1.78, 1.88, 1.9], "species O": [1.87]}, "height_over_the_clean_face's_outermost_heavy_atom_ang": 0.0, "binding_energy_eV": {"r²SCAN": 77.81, "HSE06": 77.72, "PBEsol": 77.76}, "shifts": [{"from": "the substrate's own line", "eV": {"r²SCAN": 0.28, "HSE06": 0.32, "PBEsol": 0.28}, "initial-state_part_in_r²SCAN_eV": 0.15, "final-state_part_in_r²SCAN_eV": 0.13}], "in_r²SCAN": {"bader_charge_without_and_with_the_hole_e": [2.41, 2.72], "range_of_the_like_atoms'_initial-state_shifts_from_this_one_eV": [0.0, 0.05], "correction_for_the_hole's_images_already_included_eV": 2.13}}, {"line": "Al 2p3/2", "atom": "Al12", "which_is": "surface Al bonded to 3 N, and to O of the species", "atoms_like_it_with_itself": 2, "bond_lengths_ang": {"N": [1.79, 1.87, 1.87], "species O": [2.02]}, "height_over_the_clean_face's_outermost_heavy_atom_ang": 0.0, "binding_energy_eV": {"r²SCAN": 78.27, "HSE06": 78.2, "PBEsol": 78.19}, "shifts": [{"from": "the substrate's own line", "eV": {"r²SCAN": 0.74, "HSE06": 0.8, "PBEsol": 0.71}, "initial-state_part_in_r²SCAN_eV": 0.63, "final-state_part_in_r²SCAN_eV": 0.11}], "in_r²SCAN": {"bader_charge_without_and_with_the_hole_e": [2.41, 2.69], "range_of_the_like_atoms'_initial-state_shifts_from_this_one_eV": [0.0, 0.38], "correction_for_the_hole's_images_already_included_eV": 2.14}}, {"line": "N 1s", "atom": "N13", "which_is": "surface N bonded to 3 Al, and to C of the species", "atoms_like_it_with_itself": 2, "bond_lengths_ang": {"Al": [1.96, 1.97, 1.99], "species C": [1.39]}, "height_over_the_clean_face's_outermost_heavy_atom_ang": 0.1, "binding_energy_eV": {"r²SCAN": 403.02, "HSE06": 403.08, "PBEsol": 403.18}, "shifts": [{"from": "the substrate's own line", "eV": {"r²SCAN": 1.92, "HSE06": 1.96, "PBEsol": 1.82}, "initial-state_part_in_r²SCAN_eV": 1.79, "final-state_part_in_r²SCAN_eV": 0.13}], "in_r²SCAN": {"bader_charge_without_and_with_the_hole_e": [-1.93, -1.55], "range_of_the_like_atoms'_initial-state_shifts_from_this_one_eV": [0.0, 0.17], "correction_for_the_hole's_images_already_included_eV": 2.19}}, {"line": "Al 2p3/2", "atom": "Al14", "which_is": "surface Al bonded to 3 N, and to Co of the species", "atoms_like_it_with_itself": 1, "bond_lengths_ang": {"N": [1.85, 1.86, 1.98], "species Co": [2.44]}, "height_over_the_clean_face's_outermost_heavy_atom_ang": 0.1, "binding_energy_eV": {"r²SCAN": 78.54, "HSE06": 78.53, "PBEsol": 78.47}, "shifts": [{"from": "the substrate's own line", "eV": {"r²SCAN": 1.01, "HSE06": 1.12, "PBEsol": 0.99}, "initial-state_part_in_r²SCAN_eV": 1.28, "final-state_part_in_r²SCAN_eV": -0.27}], "in_r²SCAN": {"bader_charge_without_and_with_the_hole_e": [2.33, 2.2], "correction_for_the_hole's_images_already_included_eV": 2.2}}], "agreement_of_the_functionals": {"shifts_whose_sign_they_agree_on": 13, "shifts_whose_sign_they_disagree_on": 0, "other_shifts_within_0.1_eV_of_zero_in_one_or_more": 1, "their_mean_span": "0.22 eV, or 20% of the shifts' mean size"}, "clean_face's_top_atoms'_binding_energies_in_r²SCAN_eV": ["N bonded to 3 Al, 0.0 Å deep: 400.17", "Al bonded to 3 N, 0.2 Å deep: 78.31", "Al bonded to 4 N, 0.8 Å deep: 77.14", "N bonded to 4 Al, 0.8 Å deep: 401.69"], "structure": {"about": "In Å, with z along the outward normal. The atoms with lines are numbered, and the rest of the species and the slab's nearest atoms follow.", "cell_ang": [[13.624, 0.0, 0.0], [-4.855, 12.462, 0.0], [0.0, 0.0, 26.0]], "atoms": ["Co1 0.00 0.00 0.00", "O2 -1.09 -5.01 -1.05", "O3 -1.94 2.04 -0.61", "C4 -0.43 -3.92 -1.19", "Co5 -0.85 -2.45 0.07", "O6 2.43 1.48 0.28", "O7 -2.55 -4.22 1.65", "C8 1.49 0.97 -0.12", "C9 0.92 -1.69 -0.11", "C10 0.62 -1.52 1.30", "Al11 -4.09 -3.62 -2.54", "Al12 -2.60 1.98 -2.52", "N13 0.29 -3.73 -2.37", "Al14 -0.36 -0.18 -2.40", "C -0.92 0.67 3.17", "C -1.48 -0.66 2.65", "C -1.30 -1.71 3.76", "C -2.97 -0.49 2.33", "C -0.73 -1.09 1.42", "C -1.17 1.22 -0.22", "O 2.00 -2.14 -0.67", "C -1.92 -3.50 1.03", "C -2.14 -2.19 -1.22", "O -3.27 -2.77 -1.09", "H -1.39 0.93 4.12", "H -1.11 1.48 2.46", "H 0.16 0.61 3.33", "H -0.24 -1.81 4.03", "H -1.84 -1.39 4.65", "H -1.67 -2.69 3.47", "H -3.11 0.22 1.52", "H -3.42 -1.44 2.02", "H -3.51 -0.13 3.20", "H 1.35 -1.66 2.10", "N -1.82 -1.52 -2.39", "N -5.38 -4.85 -2.50", "Al 1.75 -2.41 -2.43", "N -3.92 0.77 -2.48", "N 1.05 -0.94 -3.32", "N -1.04 1.30 -3.30", "N -3.14 3.60 -3.28", "N -4.68 -2.04 -3.39", "Al -1.94 -5.88 -2.50", "N -2.53 -4.29 -3.38", "Al -1.19 -3.04 -3.45", "Al 0.99 -5.35 -3.29", "N 1.83 1.92 -2.54", "Al -3.38 -0.71 -3.33", "N -0.41 -6.58 -3.35", "Al -6.87 -4.15 -3.25", "Al -4.74 -6.38 -3.24", "Al -5.40 1.52 -3.25", "Al 2.47 0.38 -3.30", "Al -1.47 0.93 -5.12", "Al 0.33 2.65 -3.28", "Al -5.12 -2.49 -5.18", "Al -3.01 -4.76 -5.15", "Al -3.60 3.18 -5.13"]}, "run_times": ["the ground state of a slab in VASP, in PBEsol and then r²SCAN and then HSE06, with its answer to a field (206 atoms): 3,735 s on 16 vCPUs (AMD EPYC).", "a core hole of a slab in VASP, in PBEsol and then r²SCAN and then HSE06, 14 runs (206 atoms): 1,759 to 3,419 s each on 16 vCPUs (AMD EPYC, Intel Xeon)."]}